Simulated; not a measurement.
{"formula": "YCo2", "space_group": "P6/mmm", "property": "altermagnetism and spin splitting", "method": {"name": "r²SCAN", "program": "dft", "known_error": "Its classing of a given order agreed with a second analysis for all 137 antiferromagnets in our tests, so it is as sure as the calculated order and structure."}, "notes": ["The remaining notes are on the crystal's structure and ground state.", "r²SCAN puts the magnetic metals Cr, Fe and Co too low in energy beside many of their compounds, so one that has been made can seem unstable, most of all where that element is among its competing phases.", "r²SCAN can give a metal moments that are too large, or that the real one lacks, and can choose the wrong order."], "structure": {"cell": {"a": 3.881, "c": 4.041}, "sites": [["Y", "1a", 0, 0, 0], ["Co", "2d", "1/3", "2/3", 0.5]], "relaxed_in": "r²SCAN", "starting_structure": "a calculated one from the Alexandria database"}, "values": {"is_altermagnet": false, "largest_spin_moment_within_a_sphere_μB": 1.65}, "ground_state": {"method": "r²SCAN", "program": "dft", "energy_above_hull_meV_per_atom": 23, "magnetic_order": "antiferromagnetic"}, "notes_on_the_results": {"notes": ["In the calculated order, spins are parallel out to 3.88 Å, and opposed in all of the Co–Co pairs at 4.04 Å and in none at 4.48 Å. The real crystal's pattern can be another.", "It isn't an altermagnet, since a translation takes one spin's atoms to the other's, which makes the two spins' bands the same at every k-point. None of the orders that were searched is one."]}}